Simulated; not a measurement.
{"series": "Permittivity and gap: perovskite SrHfO₃ with 1 M for Sr in 8 formula units, stress-free", "what_changes": "M", "about": "These values are gathered from the members' own records, and the series may have further members that aren't given here. A pair of members is compared in the methods that have both. The methods disagree on it if two put it in opposite orders, each by more than any stated margin, and it's otherwise too close to tell if one is within that margin. Signs are counted likewise. A percentage is null where the mean size is within the margin. Agreement between methods doesn't show that they're right.", "quantities": [{"quantity": "1000 over the mean static permittivity", "methods_and_checks": ["DFT in VASP at 0 K, in small ordered cells, from structures that the learned potential PET-MAD proposed. Each functional has its own relaxations. A ferroelectric cell's permittivity is that of one frozen domain. So a dopant or strain that makes it more polar can lower it here, and yet raise it at room temperature, by bringing the Curie point nearer. No such permittivity has a check against measurements. Of the checks against measurements that bear on such cells, r²SCAN+rVV10 passed 2 and missed 1, as the members' records say. It missed the check of changes with doping and alloying. A doped cell is one arrangement in one shape of cell, either of which can decide the sign of a change."], "members": [{"member": "Cd", "r²SCAN+rVV10": 28.9, "PBEsol": 21.8, "LDA": 19.9}, {"member": "Mg", "note": "By formal charges, its ions' shifts give a polarisation in µC/cm² of 13.2 in r²SCAN+rVV10, 13.9 in PBEsol and 14.3 in the LDA.", "r²SCAN+rVV10": 39.6, "PBEsol": 36.8, "LDA": 39.2}, {"member": "Zn", "note": "By formal charges, its ions' shifts give a polarisation in µC/cm² of 12.6 in r²SCAN+rVV10, 13.5 in PBEsol and 14 in the LDA.", "r²SCAN+rVV10": 40.0, "PBEsol": 37.3, "LDA": 39.8}], "agreement": {"margin": 0.5, "all methods": {"on_each_member's_sign": {"agree": 3, "disagree": 0}, "on_each_pair's_order": {"agree": 2, "disagree": 0, "too_close_to_tell": 1}}, "PBEsol against r²SCAN+rVV10": {"on_each_member's_sign": {"agree": 3, "disagree": 0}, "on_each_pair's_order": {"agree": 2, "disagree": 0, "too_close_to_tell": 1}, "mean_difference": -4.2, "mean_absolute_difference_as_percent_of_the_mean_size": 11.6, "mean_absolute_difference_in_changes_between_members_as_percent_of_their_mean_size": 39.6}, "LDA against r²SCAN+rVV10": {"on_each_member's_sign": {"agree": 3, "disagree": 0}, "on_each_pair's_order": {"agree": 2, "disagree": 0, "too_close_to_tell": 1}, "mean_difference": -3.2, "mean_absolute_difference_as_percent_of_the_mean_size": 8.8, "mean_absolute_difference_in_changes_between_members_as_percent_of_their_mean_size": 79.3}}}, {"quantity": "the permittivity between fields of ±1 MV/cm along the most polarisable axis", "methods_and_checks": ["DFT in VASP at 0 K, in small ordered cells, from structures that the learned potential PET-MAD proposed. Each functional has its own relaxations. For such cells it has no check against measurements. A doped cell is one arrangement in one shape of cell, either of which can decide the sign of a change."], "members": [{"member": "Cd", "r²SCAN+rVV10": 35.5, "PBEsol": 48.2, "LDA": 51.3}, {"member": "Mg", "r²SCAN+rVV10": 25.0, "PBEsol": 27.5, "LDA": 25.8}, {"member": "Zn", "r²SCAN+rVV10": 24.8, "PBEsol": 26.9, "LDA": 25.3}], "agreement": {"margin": 1.1, "all methods": {"on_each_member's_sign": {"agree": 3, "disagree": 0}, "on_each_pair's_order": {"agree": 2, "disagree": 0, "too_close_to_tell": 1}}, "PBEsol against r²SCAN+rVV10": {"on_each_member's_sign": {"agree": 3, "disagree": 0}, "on_each_pair's_order": {"agree": 2, "disagree": 0, "too_close_to_tell": 1}, "mean_difference": 5.77, "mean_absolute_difference_as_percent_of_the_mean_size": 20.3, "mean_absolute_difference_in_changes_between_members_as_percent_of_their_mean_size": 99.1}, "LDA against r²SCAN+rVV10": {"on_each_member's_sign": {"agree": 3, "disagree": 0}, "on_each_pair's_order": {"agree": 2, "disagree": 0, "too_close_to_tell": 1}, "mean_difference": 5.7, "mean_absolute_difference_as_percent_of_the_mean_size": 20.0, "mean_absolute_difference_in_changes_between_members_as_percent_of_their_mean_size": 143.0}}}, {"quantity": "the gap, in eV", "methods_and_checks": ["DFT in VASP at 0 K, in small ordered cells, from structures that the learned potential PET-MAD proposed. Each functional has its own relaxations, but for the hybrids and any G₀W₀, which are on the r²SCAN+rVV10 structures. Of the checks against measurements that bear on such cells, HSE06 passed 1 and missed none, as the members' records say. A doped cell is one arrangement in one shape of cell, either of which can decide the sign of a change."], "members": [{"member": "Cd", "r²SCAN+rVV10": 4.63, "PBEsol": 4.02, "LDA": 4.2, "HSE06": 5.7, "dielectric-dependent hybrid": 6.16}, {"member": "Mg", "r²SCAN+rVV10": 4.75, "PBEsol": 4.2, "LDA": 4.21, "HSE06": 5.83, "dielectric-dependent hybrid": 6.38}, {"member": "Zn", "r²SCAN+rVV10": 4.69, "PBEsol": 4.14, "LDA": 4.2, "HSE06": 5.8, "dielectric-dependent hybrid": 6.3}], "agreement": {"margin": 0.02, "all methods": {"on_each_member's_sign": {"agree": 3, "disagree": 0}, "on_each_pair's_order": {"agree": 0, "disagree": 0, "too_close_to_tell": 3}}, "PBEsol against r²SCAN+rVV10": {"on_each_member's_sign": {"agree": 3, "disagree": 0}, "on_each_pair's_order": {"agree": 3, "disagree": 0}, "mean_difference": -0.57, "mean_absolute_difference_as_percent_of_the_mean_size": 12.2, "mean_absolute_difference_in_changes_between_members_as_percent_of_their_mean_size": 50.0}, "LDA against r²SCAN+rVV10": {"on_each_member's_sign": {"agree": 3, "disagree": 0}, "on_each_pair's_order": {"agree": 0, "disagree": 0, "too_close_to_tell": 3}, "mean_difference": -0.487, "mean_absolute_difference_as_percent_of_the_mean_size": 10.4, "mean_absolute_difference_in_changes_between_members_as_percent_of_their_mean_size": 91.7}, "HSE06 against r²SCAN+rVV10": {"on_each_member's_sign": {"agree": 3, "disagree": 0}, "on_each_pair's_order": {"agree": 3, "disagree": 0}, "mean_difference": 1.09, "mean_absolute_difference_as_percent_of_the_mean_size": 23.2, "mean_absolute_difference_in_changes_between_members_as_percent_of_their_mean_size": 33.3}, "dielectric-dependent hybrid against r²SCAN+rVV10": {"on_each_member's_sign": {"agree": 3, "disagree": 0}, "on_each_pair's_order": {"agree": 3, "disagree": 0}, "mean_difference": 1.59, "mean_absolute_difference_as_percent_of_the_mean_size": 33.9, "mean_absolute_difference_in_changes_between_members_as_percent_of_their_mean_size": 83.3}}}]}